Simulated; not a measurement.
{"material": "amorphous In₀.₇Ti₀.₃O₁.₂N₀.₃ on 4H-SiC", "family": "amorphous insulators on GaN and silicon carbide", "design": {"channel": "4H-SiC", "host": "In", "guest": "Ti", "share": 0.3, "nitrogen": 0.2}, "what": "one periodic stack of amorphous In₀.₇Ti₀.₃O₁.₂N₀.₃ and 4H-SiC(0001), with two interfaces", "formula": "In31Ti13C120H24N15O62Si120", "method": "Quenched from the melt with the learned potential PET-MAD, and partly relaxed in r²SCAN with the channel's inner planes held. The barriers use this stack's line-up, HSE06 edges for the channel, and dielectric-dependent PBE0 edges for the vibrating glass. The channel is two mirrored halves, whose backs are capped with hydrogen and face each other across a gap.", "check_against_measurements": {"summary": "Barriers for holes were compared with 18 photoemission values from three groups, mostly of simple oxides on GaN. A change of insulator within one group's values was 0.63 eV off, against 1.03 eV for predicting no change, but among the metal oxides alone it was hardly better than predicting no change. Barriers for electrons failed the same check (1.6 eV off, no better than no change), and oxynitrides, the interface's own dipole and the other properties are unchecked.", "properties": {"barrier for holes": {"bar": "missed, with an error in a change of 0.63 eV, where 0.5 was allowed and predicting no change gives 1.03", "least_change_taken_as_resolved": "0.65 eV"}}, "failed": {"barrier for electrons": "an error in a change of 1.63 eV, against a bar of 0.50 and 1.60 for predicting no change"}}, "known_limit": "Against 12 measured cases on GaN and SiC, ten of this method's conduction edges were within about 0.8 eV, as often high as low. MgO's was about 3 eV too low, and that of an oxide of Al and Ti 1.5 eV too high. So a change in the barrier for electrons between insulators was no better than predicting none.", "caveats": ["By our own rule, a cell is partly crystallised if its cations' strongest Bragg peak is over half a perfect crystal's. Glassy ones have 0.15 to 0.4 of it, and some lie between.", "The hybrid's gaps of these glasses can miss those of real films by about 2 eV either way. Silica's is 9.9 eV against a measured 8.9 (Afanas'ev and Stesmans, 2000), and MgO's barriers on GaN are 2.3 eV for holes and 0.1 for electrons, against a measured 1.2 and 2.8 (Supardan and colleagues, 2019)."], "quench_ps": 13.8, "partly_crystallised": false, "strongest_bragg_peak_of_the_cations": 0.178, "barriers_ev": {"electrons": -1.495, "holes": 1.107}, "r2scan_gap_at_one_k_point_ev": 1.084, "largest_force_left_ev_angstrom": 0.09, "structure_from_learned_potential": {"lattice_angstrom": [[9.228, 5.328, 0.0], [-9.228, 5.328, 0.0], [0.0, 0.0, 46.23]], "sites_fractional": [["Si", 0.9973, 0.4996, 0.592], ["Si", 0.165, 0.8298, 0.5958], ["Si", 0.9959, 0.9998, 0.5934], ["Si", 0.1644, 0.334, 0.5934], ["Si", 0.3316, 0.6662, 0.5948], ["Si", 0.3319, 0.1688, 0.5936], ["Si", 0.4999, 0.5028, 0.5929], ["Si", 0.6651, 0.8348, 0.5917], ["Si", 0.4999, 0.0026, 0.5937], ["Si", 0.6678, 0.3358, 0.5944], ["Si", 0.8352, 0.6716, 0.5925], ["Si", 0.833, 0.1681, 0.5925], ["C", 0.1661, 0.6668, 0.5795], ["C", 0.3315, 0.0002, 0.5803], ["C", 0.1651, 0.1668, 0.5793], ["C", 0.3327, 0.5013, 0.5794], ["C", 0.4975, 0.8345, 0.5794], ["C", 0.4995, 0.3342, 0.5796], ["C", 0.6659, 0.6684, 0.5785], ["C", 0.832, 0.0015, 0.5785], ["C", 0.6654, 0.1678, 0.5792], ["C", 0.8315, 0.5018, 0.5786], ["C", 0.0027, 0.8361, 0.5793], ["C", 0.9992, 0.3334, 0.5784], ["Si", 0.1667, 0.6671, 0.5391], ["Si", 0.3326, 0.9998, 0.5394], ["Si", 0.1666, 0.1666, 0.5389], ["Si", 0.333, 0.5003, 0.5389], ["Si", 0.4989, 0.8334, 0.5388], ["Si", 0.5, 0.3332, 0.539], ["Si", 0.6664, 0.6666, 0.5384], ["Si", 0.8334, 0.0007, 0.5383], ["Si", 0.6666, 0.167, 0.5388], ["Si", 0.8327, 0.5002, 0.5386], ["Si", 0.0012, 0.8339, 0.539], ["Si", 0.9996, 0.3329, 0.5384], ["C", 0.1667, 0.5, 0.5248], ["C", 0.3333, 0.8333, 0.5248], ["C", 0.1667, 1.0, 0.5248], ["C", 0.3333, 0.3333, 0.5248], ["C", 0.5, 0.6667, 0.5248], ["C", 0.5, 0.1667, 0.5248], ["C", 0.6667, 0.5, 0.5248], ["C", 0.8333, 0.8333, 0.5248], ["C", 0.6667, 1.0, 0.5248], ["C", 0.8333, 0.3333, 0.5248], ["C", 0.0, 0.6667, 0.5248], ["C", 0.0, 0.1667, 0.5248], ["Si", 0.1667, 0.5, 0.4838], ["Si", 0.3333, 0.8333, 0.4838], ["Si", 0.1667, 1.0, 0.4838], ["Si", 0.3333, 0.3333, 0.4838], ["Si", 0.5, 0.6667, 0.4838], ["Si", 0.5, 0.1667, 0.4838], ["Si", 0.6667, 0.5, 0.4838], ["Si", 0.8333, 0.8333, 0.4838], ["Si", 0.6667, 1.0, 0.4838], ["Si", 0.8333, 0.3333, 0.4838], ["Si", 0.0, 0.6667, 0.4838], ["Si", 0.0, 0.1667, 0.4838], ["C", 0.1667, 0.6667, 0.4702], ["C", 0.3333, 0.0, 0.4702], ["C", 0.1667, 0.1667, 0.4702], ["C", 0.3333, 0.5, 0.4702], ["C", 0.5, 0.8333, 0.4702], ["C", 0.5, 0.3333, 0.4702], ["C", 0.6667, 0.6667, 0.4702], ["C", 0.8333, 0.0, 0.4702], ["C", 0.6667, 0.1667, 0.4702], ["C", 0.8333, 0.5, 0.4702], ["C", 0.0, 0.8333, 0.4702], ["C", 0.0, 0.3333, 0.4702], ["Si", 0.1667, 0.6667, 0.4294], ["Si", 0.3333, 0.0, 0.4294], ["Si", 0.1667, 0.1667, 0.4294], ["Si", 0.3333, 0.5, 0.4294], ["Si", 0.5, 0.8333, 0.4294], ["Si", 0.5, 0.3333, 0.4294], ["Si", 0.6667, 0.6667, 0.4294], ["Si", 0.8333, 0.0, 0.4294], ["Si", 0.6667, 0.1667, 0.4294], ["Si", 0.8333, 0.5, 0.4294], ["Si", 0.0, 0.8333, 0.4294], ["Si", 0.0, 0.3333, 0.4294], ["C", 1.0, 0.5, 0.4159], ["C", 0.1667, 0.8333, 0.4159], ["C", 0.0, 0.0, 0.4159], ["C", 0.1667, 0.3333, 0.4159], ["C", 0.3333, 0.6667, 0.4159], ["C", 0.3333, 0.1667, 0.4159], ["C", 0.5, 0.5, 0.4159], ["C", 0.6667, 0.8333, 0.4159], ["C", 0.5, 1.0, 0.4159], ["C", 0.6667, 0.3333, 0.4159], ["C", 0.8333, 0.6667, 0.4159], ["C", 0.8333, 0.1667, 0.4159], ["Si", 1.0, 0.5, 0.3749], ["Si", 0.1667, 0.8333, 0.3749], ["Si", 0.0, 0.0, 0.3749], ["Si", 0.1667, 0.3333, 0.3749], ["Si", 0.3333, 0.6667, 0.3749], ["Si", 0.3333, 0.1667, 0.3749], ["Si", 0.5, 0.5, 0.3749], ["Si", 0.6667, 0.8333, 0.3749], ["Si", 0.5, 1.0, 0.3749], ["Si", 0.6667, 0.3333, 0.3749], ["Si", 0.8333, 0.6667, 0.3749], ["Si", 0.8333, 0.1667, 0.3749], ["C", 0.1667, 0.6667, 0.3613], ["C", 0.3333, 0.0, 0.3613], ["C", 0.1667, 0.1667, 0.3613], ["C", 0.3333, 0.5, 0.3613], ["C", 0.5, 0.8333, 0.3613], ["C", 0.5, 0.3333, 0.3613], ["C", 0.6667, 0.6667, 0.3613], ["C", 0.8333, 0.0, 0.3613], ["C", 0.6667, 0.1667, 0.3613], ["C", 0.8333, 0.5, 0.3613], ["C", 0.0, 0.8333, 0.3613], ["C", 0.0, 0.3333, 0.3613], ["H", 0.1667, 0.6667, 0.3381], ["H", 0.3333, 0.0, 0.3381], ["H", 0.1667, 0.1667, 0.3381], ["H", 0.3333, 0.5, 0.3381], ["H", 0.5, 0.8333, 0.3381], ["H", 0.5, 0.3333, 0.3381], ["H", 0.6667, 0.6667, 0.3381], ["H", 0.8333, 0.0, 0.3381], ["H", 0.6667, 0.1667, 0.3381], ["H", 0.8333, 0.5, 0.3381], ["H", 0.0, 0.8333, 0.3381], ["H", 0.0, 0.3333, 0.3381], ["Si", 0.0016, 0.5061, 0.9998], ["Si", 0.1656, 0.8391, 0.0001], ["Si", 0.0003, 0.0042, 0.0009], ["Si", 0.1639, 0.3345, 0.9983], ["Si", 0.3347, 0.6699, 0.9994], ["Si", 0.3316, 0.1694, 0.9995], ["Si", 0.5005, 0.5026, 0.9993], ["Si", 0.669, 0.8332, 0.9996], ["Si", 0.5013, 0.0033, 0.9978], ["Si", 0.6689, 0.3384, 0.0012], ["Si", 0.8347, 0.6686, 0.003], ["Si", 0.8314, 0.1674, 0.9991], ["C", 0.1683, 0.6716, 0.0132], ["C", 0.3349, 0.0035, 0.0129], ["C", 0.1664, 0.1706, 0.0137], ["C", 0.332, 0.501, 0.0125], ["C", 0.5016, 0.8362, 0.0126], ["C", 0.4995, 0.3355, 0.0135], ["C", 0.6661, 0.6672, 0.0144], ["C", 0.8332, 0.0029, 0.0135], ["C", 0.667, 0.1691, 0.0132], ["C", 0.8357, 0.5022, 0.0149], ["C", 0.0002, 0.8379, 0.0145], ["C", 0.9985, 0.3357, 0.0125], ["Si", 0.1672, 0.6676, 0.0542], ["Si", 0.3341, 0.0007, 0.0539], ["Si", 0.1668, 0.1677, 0.0543], ["Si", 0.333, 0.4999, 0.0538], ["Si", 0.5002, 0.8341, 0.0537], ["Si", 0.4996, 0.3336, 0.0543], ["Si", 0.666, 0.6666, 0.0547], ["Si", 0.8331, 0.0007, 0.0543], ["Si", 0.6665, 0.1667, 0.0541], ["Si", 0.8338, 0.4999, 0.0551], ["Si", 0.0004, 0.8345, 0.0549], ["Si", 0.9997, 0.3335, 0.0538], ["C", 0.1667, 0.5, 0.068], ["C", 0.3333, 0.8333, 0.068], ["C", 0.1667, 1.0, 0.068], ["C", 0.3333, 0.3333, 0.068], ["C", 0.5, 0.6667, 0.068], ["C", 0.5, 0.1667, 0.068], ["C", 0.6667, 0.5, 0.068], ["C", 0.8333, 0.8333, 0.068], ["C", 0.6667, 1.0, 0.068], ["C", 0.8333, 0.3333, 0.068], ["C", 0.0, 0.6667, 0.068], ["C", 0.0, 0.1667, 0.068], ["Si", 0.1667, 0.5, 0.1089], ["Si", 0.3333, 0.8333, 0.1089], ["Si", 0.1667, 1.0, 0.1089], ["Si", 0.3333, 0.3333, 0.1089], ["Si", 0.5, 0.6667, 0.1089], ["Si", 0.5, 0.1667, 0.1089], ["Si", 0.6667, 0.5, 0.1089], ["Si", 0.8333, 0.8333, 0.1089], ["Si", 0.6667, 1.0, 0.1089], ["Si", 0.8333, 0.3333, 0.1089], ["Si", 0.0, 0.6667, 0.1089], ["Si", 0.0, 0.1667, 0.1089], ["C", 0.1667, 0.6667, 0.1226], ["C", 0.3333, 0.0, 0.1226], ["C", 0.1667, 0.1667, 0.1226], ["C", 0.3333, 0.5, 0.1226], ["C", 0.5, 0.8333, 0.1226], ["C", 0.5, 0.3333, 0.1226], ["C", 0.6667, 0.6667, 0.1226], ["C", 0.8333, 0.0, 0.1226], ["C", 0.6667, 0.1667, 0.1226], ["C", 0.8333, 0.5, 0.1226], ["C", 0.0, 0.8333, 0.1226], ["C", 0.0, 0.3333, 0.1226], ["Si", 0.1667, 0.6667, 0.1634], ["Si", 0.3333, 0.0, 0.1634], ["Si", 0.1667, 0.1667, 0.1634], ["Si", 0.3333, 0.5, 0.1634], ["Si", 0.5, 0.8333, 0.1634], ["Si", 0.5, 0.3333, 0.1634], ["Si", 0.6667, 0.6667, 0.1634], ["Si", 0.8333, 0.0, 0.1634], ["Si", 0.6667, 0.1667, 0.1634], ["Si", 0.8333, 0.5, 0.1634], ["Si", 0.0, 0.8333, 0.1634], ["Si", 0.0, 0.3333, 0.1634], ["C", 1.0, 0.5, 0.1769], ["C", 0.1667, 0.8333, 0.1769], ["C", 0.0, 0.0, 0.1769], ["C", 0.1667, 0.3333, 0.1769], ["C", 0.3333, 0.6667, 0.1769], ["C", 0.3333, 0.1667, 0.1769], ["C", 0.5, 0.5, 0.1769], ["C", 0.6667, 0.8333, 0.1769], ["C", 0.5, 1.0, 0.1769], ["C", 0.6667, 0.3333, 0.1769], ["C", 0.8333, 0.6667, 0.1769], ["C", 0.8333, 0.1667, 0.1769], ["Si", 1.0, 0.5, 0.2179], ["Si", 0.1667, 0.8333, 0.2179], ["Si", 0.0, 0.0, 0.2179], ["Si", 0.1667, 0.3333, 0.2179], ["Si", 0.3333, 0.6667, 0.2179], ["Si", 0.3333, 0.1667, 0.2179], ["Si", 0.5, 0.5, 0.2179], ["Si", 0.6667, 0.8333, 0.2179], ["Si", 0.5, 1.0, 0.2179], ["Si", 0.6667, 0.3333, 0.2179], ["Si", 0.8333, 0.6667, 0.2179], ["Si", 0.8333, 0.1667, 0.2179], ["C", 0.1667, 0.6667, 0.2315], ["C", 0.3333, 0.0, 0.2315], ["C", 0.1667, 0.1667, 0.2315], ["C", 0.3333, 0.5, 0.2315], ["C", 0.5, 0.8333, 0.2315], ["C", 0.5, 0.3333, 0.2315], ["C", 0.6667, 0.6667, 0.2315], ["C", 0.8333, 0.0, 0.2315], ["C", 0.6667, 0.1667, 0.2315], ["C", 0.8333, 0.5, 0.2315], ["C", 0.0, 0.8333, 0.2315], ["C", 0.0, 0.3333, 0.2315], ["H", 0.1667, 0.6667, 0.2546], ["H", 0.3333, 0.0, 0.2546], ["H", 0.1667, 0.1667, 0.2546], ["H", 0.3333, 0.5, 0.2546], ["H", 0.5, 0.8333, 0.2546], ["H", 0.5, 0.3333, 0.2546], ["H", 0.6667, 0.6667, 0.2546], ["H", 0.8333, 0.0, 0.2546], ["H", 0.6667, 0.1667, 0.2546], ["H", 0.8333, 0.5, 0.2546], ["H", 0.0, 0.8333, 0.2546], ["H", 0.0, 0.3333, 0.2546], ["O", 0.0673, 0.0316, 0.9109], ["O", 0.1648, 0.1624, 0.6807], ["O", 0.7282, 0.7168, 0.6832], ["In", 0.7201, 0.3629, 0.8776], ["In", 0.8031, 0.1167, 0.8686], ["In", 0.248, 0.6956, 0.8196], ["O", 0.7532, 0.9709, 0.7446], ["O", 0.201, 0.7912, 0.7866], ["In", 0.8205, 0.385, 0.7083], ["N", 0.1676, 0.8224, 0.633], ["N", 0.6704, 0.9328, 0.8935], ["O", 0.4135, 0.8524, 0.8484], ["In", 0.3835, 0.6519, 0.7064], ["In", 0.8374, 0.7998, 0.8121], ["N", 0.0817, 0.5985, 0.8523], ["O", 0.3305, 0.6667, 0.9637], ["O", 0.2152, 0.5423, 0.7479], ["In", 0.6443, 0.2023, 0.8013], ["Ti", 0.0807, 0.465, 0.8773], ["N", 0.3199, 0.1691, 0.9623], ["O", 0.4712, 0.8239, 0.7367], ["O", 0.0644, 0.1097, 0.7361], ["O", 0.0341, 0.7219, 0.9123], ["N", 0.5132, 0.5121, 0.962], ["In", 0.3216, 0.3621, 0.6555], ["O", 0.9091, 0.2702, 0.7309], ["O", 0.4579, 0.6304, 0.8929], ["In", 0.977, 0.3444, 0.9386], ["In", 0.4857, 0.388, 0.8198], ["In", 0.6941, 0.5245, 0.6528], ["O", 0.5036, 0.5051, 0.6281], ["O", 0.9797, 0.9969, 0.628], ["N", 0.2363, 0.7203, 0.693], ["Ti", 0.1743, 0.1727, 0.9422], ["N", 0.1529, 0.3254, 0.9603], ["O", 0.827, 0.1627, 0.9629], ["In", 0.1284, 0.9791, 0.6534], ["In", 0.8305, 0.2452, 0.6472], ["In", 0.1917, 0.7117, 0.9377], ["N", 0.3171, 0.4383, 0.6979], ["O", 0.675, 0.3562, 0.9658], ["O", 0.008, 0.0103, 0.9652], ["In", 0.0312, 0.7439, 0.8688], ["Ti", 0.3401, 0.5264, 0.7745], ["In", 0.2408, 0.0052, 0.7866], ["N", 0.4321, 0.1638, 0.81], ["O", 0.559, 0.0122, 0.7808], ["O", 0.3273, 0.1726, 0.6294], ["O", 0.8376, 0.6615, 0.9678], ["O", 0.1714, 0.5244, 0.914], ["N", 0.6757, 0.3355, 0.6309], ["O", 0.2996, 0.317, 0.9128], ["O", 0.9679, 0.5753, 0.7406], ["Ti", 0.1236, 0.3109, 0.8171], ["Ti", 0.2159, 0.0667, 0.7128], ["O", 0.6691, 0.1854, 0.8471], ["O", 0.6009, 0.3781, 0.9157], ["In", 0.6676, 0.6748, 0.8795], ["O", 0.9839, 0.4822, 0.6263], ["O", 0.4497, 0.1474, 0.8915], ["O", 0.6727, 0.4596, 0.7264], ["O", 0.5146, 0.3774, 0.6785], ["Ti", 0.424, 0.3107, 0.8864], ["Ti", 0.6726, 0.5236, 0.9451], ["O", 0.6942, 0.5805, 0.8031], ["In", 0.5075, 0.1867, 0.6595], ["Ti", 0.4725, 0.4091, 0.7184], ["Ti", 0.5847, 0.8696, 0.7717], ["In", 0.3649, 0.8455, 0.6567], ["O", 0.9672, 0.1229, 0.8431], ["O", 0.1612, 0.3899, 0.8552], ["O", 0.8755, 0.5747, 0.6827], ["O", 0.1487, 0.8398, 0.9649], ["O", 0.1737, 0.9385, 0.8491], ["O", 0.3012, 0.2341, 0.8567], ["In", 0.091, 0.0636, 0.8667], ["Ti", 0.9323, 0.0438, 0.7649], ["O", 0.8684, 0.7992, 0.8572], ["Ti", 0.8718, 0.7229, 0.708], ["O", 0.3321, 0.6698, 0.6295], ["O", 0.5063, 0.0133, 0.6292], ["O", 0.8388, 0.6857, 0.627], ["In", 0.3495, 0.5145, 0.9357], ["O", 0.9887, 0.3842, 0.678], ["N", 0.6742, 0.1908, 0.6855], ["O", 0.033, 0.8789, 0.6959], ["O", 0.6827, 0.831, 0.9649], ["O", 0.8041, 0.3851, 0.7844], ["O", 0.5513, 0.8404, 0.6795], ["O", 0.1375, 0.4805, 0.8017], ["O", 0.3652, 0.8369, 0.9095], ["In", 0.4948, 0.1722, 0.9402], ["O", 0.8385, 0.0435, 0.6783], ["O", 0.16, 0.3344, 0.6279], ["N", 0.5912, 0.4569, 0.8619], ["O", 0.3213, 0.0363, 0.6833], ["O", 0.7552, 0.6816, 0.9185], ["In", 0.7792, 0.5537, 0.7648], ["O", 0.6685, 0.8432, 0.6264], ["In", 0.6676, 0.0259, 0.7103], ["In", 0.0711, 0.6069, 0.6619], ["In", 0.6544, 0.9681, 0.9389], ["Ti", 0.726, 0.8687, 0.6635], ["O", 0.7445, 0.9066, 0.7953], ["In", 0.9618, 0.8338, 0.9375], ["Ti", 0.4671, 0.808, 0.8843], ["O", 0.0078, 0.5172, 0.9642], ["O", 0.0242, 0.9655, 0.7911], ["O", 0.4751, 0.5363, 0.7489], ["O", 0.8473, 0.7577, 0.745], ["O", 0.9801, 0.2101, 0.7865], ["O", 0.4315, 0.7008, 0.7939], ["In", 0.9948, 0.4105, 0.7654], ["In", 0.0753, 0.2765, 0.7032], ["N", 0.5061, 0.0066, 0.9607], ["In", 0.1988, 0.7454, 0.7391], ["In", 0.4044, 0.0489, 0.8501], ["O", 0.3654, 0.2308, 0.731], ["N", 0.8838, 0.3187, 0.8942], ["O", 0.2197, 0.9523, 0.7424], ["N", 0.3001, 0.3654, 0.7998]]}, "structure_after_r2scan": {"lattice_angstrom": [[9.228, 5.328, 0.0], [-9.228, 5.328, 0.0], [0.0, 0.0, 46.23]], "sites_fractional": [["Si", 0.9975, 0.4982, 0.5921], ["Si", 0.1654, 0.829, 0.5956], ["Si", 0.9979, 0.9981, 0.5932], ["Si", 0.1672, 0.332, 0.5937], ["Si", 0.3317, 0.6654, 0.5952], ["Si", 0.3334, 0.1676, 0.5935], ["Si", 0.5011, 0.5011, 0.5929], ["Si", 0.662, 0.83, 0.591], ["Si", 0.4997, 0.9997, 0.5936], ["Si", 0.671, 0.3353, 0.594], ["Si", 0.8362, 0.6706, 0.5923], ["Si", 0.8329, 0.1648, 0.5842], ["C", 0.1658, 0.6645, 0.58], ["C", 0.3328, 0.9993, 0.5806], ["C", 0.1658, 0.1654, 0.5796], ["C", 0.3331, 0.5001, 0.58], ["C", 0.4969, 0.8328, 0.5794], ["C", 0.5016, 0.3329, 0.5799], ["C", 0.6667, 0.6665, 0.5786], ["C", 0.8317, 0.9974, 0.5785], ["C", 0.6655, 0.166, 0.5791], ["C", 0.8333, 0.5008, 0.5788], ["C", 0.003, 0.8351, 0.5793], ["C", 0.0006, 0.3321, 0.5786], ["Si", 0.1665, 0.667, 0.5391], ["Si", 0.3323, 0.999, 0.5392], ["Si", 0.1673, 0.1662, 0.5388], ["Si", 0.3336, 0.5002, 0.5391], ["Si", 0.498, 0.8323, 0.5387], ["Si", 0.5004, 0.3335, 0.5389], ["Si", 0.666, 0.6659, 0.5382], ["Si", 0.8333, 0.9989, 0.5372], ["Si", 0.6656, 0.1664, 0.5375], ["Si", 0.8331, 0.5008, 0.5385], ["Si", 0.0017, 0.8338, 0.5388], ["Si", 0.0009, 0.3336, 0.5373], ["C", 0.1667, 0.5, 0.5248], ["C", 0.3333, 0.8333, 0.5248], ["C", 0.1667, 1.0, 0.5248], ["C", 0.3333, 0.3333, 0.5248], ["C", 0.5, 0.6667, 0.5248], ["C", 0.5, 0.1667, 0.5248], ["C", 0.6667, 0.5, 0.5248], ["C", 0.8333, 0.8333, 0.5248], ["C", 0.6667, 1.0, 0.5248], ["C", 0.8333, 0.3333, 0.5248], ["C", 0.0, 0.6667, 0.5248], ["C", 0.0, 0.1667, 0.5248], ["Si", 0.1667, 0.5, 0.4838], ["Si", 0.3333, 0.8333, 0.4838], ["Si", 0.1667, 1.0, 0.4838], ["Si", 0.3333, 0.3333, 0.4838], ["Si", 0.5, 0.6667, 0.4838], ["Si", 0.5, 0.1667, 0.4838], ["Si", 0.6667, 0.5, 0.4838], ["Si", 0.8333, 0.8333, 0.4838], ["Si", 0.6667, 1.0, 0.4838], ["Si", 0.8333, 0.3333, 0.4838], ["Si", 0.0, 0.6667, 0.4838], ["Si", 0.0, 0.1667, 0.4838], ["C", 0.1667, 0.6667, 0.4702], ["C", 0.3333, 0.0, 0.4702], ["C", 0.1667, 0.1667, 0.4702], ["C", 0.3333, 0.5, 0.4702], ["C", 0.5, 0.8333, 0.4702], ["C", 0.5, 0.3333, 0.4702], ["C", 0.6667, 0.6667, 0.4702], ["C", 0.8333, 0.0, 0.4702], ["C", 0.6667, 0.1667, 0.4702], ["C", 0.8333, 0.5, 0.4702], ["C", 0.0, 0.8333, 0.4702], ["C", 0.0, 0.3333, 0.4702], ["Si", 0.1667, 0.6667, 0.4294], ["Si", 0.3333, 0.0, 0.4294], ["Si", 0.1667, 0.1667, 0.4294], ["Si", 0.3333, 0.5, 0.4294], ["Si", 0.5, 0.8333, 0.4294], ["Si", 0.5, 0.3333, 0.4294], ["Si", 0.6667, 0.6667, 0.4294], ["Si", 0.8333, 0.0, 0.4294], ["Si", 0.6667, 0.1667, 0.4294], ["Si", 0.8333, 0.5, 0.4294], ["Si", 0.0, 0.8333, 0.4294], ["Si", 0.0, 0.3333, 0.4294], ["C", 1.0, 0.5, 0.4159], ["C", 0.1667, 0.8333, 0.4159], ["C", 0.0, 0.0, 0.4159], ["C", 0.1667, 0.3333, 0.4159], ["C", 0.3333, 0.6667, 0.4159], ["C", 0.3333, 0.1667, 0.4159], ["C", 0.5, 0.5, 0.4159], ["C", 0.6667, 0.8333, 0.4159], ["C", 0.5, 1.0, 0.4159], ["C", 0.6667, 0.3333, 0.4159], ["C", 0.8333, 0.6667, 0.4159], ["C", 0.8333, 0.1667, 0.4159], ["Si", 1.0, 0.5, 0.3749], ["Si", 0.1667, 0.8333, 0.3749], ["Si", 0.0, 0.0, 0.3749], ["Si", 0.1667, 0.3333, 0.3749], ["Si", 0.3333, 0.6667, 0.3749], ["Si", 0.3333, 0.1667, 0.3749], ["Si", 0.5, 0.5, 0.3749], ["Si", 0.6667, 0.8333, 0.3749], ["Si", 0.5, 1.0, 0.3749], ["Si", 0.6667, 0.3333, 0.3749], ["Si", 0.8333, 0.6667, 0.3749], ["Si", 0.8333, 0.1667, 0.3749], ["C", 0.1667, 0.6667, 0.3613], ["C", 0.3333, 0.0, 0.3613], ["C", 0.1667, 0.1667, 0.3613], ["C", 0.3333, 0.5, 0.3613], ["C", 0.5, 0.8333, 0.3613], ["C", 0.5, 0.3333, 0.3613], ["C", 0.6667, 0.6667, 0.3613], ["C", 0.8333, 0.0, 0.3613], ["C", 0.6667, 0.1667, 0.3613], ["C", 0.8333, 0.5, 0.3613], ["C", 0.0, 0.8333, 0.3613], ["C", 0.0, 0.3333, 0.3613], ["H", 0.1667, 0.6667, 0.3381], ["H", 0.3333, 0.0, 0.3381], ["H", 0.1667, 0.1667, 0.3381], ["H", 0.3333, 0.5, 0.3381], ["H", 0.5, 0.8333, 0.3381], ["H", 0.5, 0.3333, 0.3381], ["H", 0.6667, 0.6667, 0.3381], ["H", 0.8333, 0.0, 0.3381], ["H", 0.6667, 0.1667, 0.3381], ["H", 0.8333, 0.5, 0.3381], ["H", 0.0, 0.8333, 0.3381], ["H", 0.0, 0.3333, 0.3381], ["Si", 0.0012, 0.5032, 0.9998], ["Si", 0.1648, 0.8357, 0.0], ["Si", 0.9992, 0.0008, 0.001], ["Si", 0.1633, 0.3314, 0.9987], ["Si", 0.3349, 0.6673, 0.9995], ["Si", 0.3314, 0.1665, 1.0], ["Si", 0.5009, 0.5003, 0.9998], ["Si", 0.6691, 0.831, 0.9999], ["Si", 0.5003, 0.0, 0.9982], ["Si", 0.6689, 0.3359, 0.0015], ["Si", 0.834, 0.6658, 0.0031], ["Si", 0.8304, 0.1647, 0.9994], ["C", 0.1684, 0.6692, 0.0131], ["C", 0.3337, 0.0004, 0.013], ["C", 0.1658, 0.1677, 0.0138], ["C", 0.3319, 0.4987, 0.0125], ["C", 0.5014, 0.8335, 0.0127], ["C", 0.4995, 0.3331, 0.0137], ["C", 0.6662, 0.6653, 0.0145], ["C", 0.833, 0.0007, 0.0136], ["C", 0.6662, 0.1667, 0.0133], ["C", 0.8357, 0.5001, 0.0148], ["C", 0.9997, 0.8351, 0.0144], ["C", 0.9982, 0.3333, 0.0125], ["Si", 0.1672, 0.6673, 0.0541], ["Si", 0.3338, 0.0001, 0.054], ["Si", 0.1666, 0.1671, 0.0545], ["Si", 0.333, 0.4994, 0.0539], ["Si", 0.5002, 0.8336, 0.0539], ["Si", 0.4996, 0.3331, 0.0544], ["Si", 0.666, 0.6663, 0.0548], ["Si", 0.8331, 0.0002, 0.0544], ["Si", 0.6664, 0.1663, 0.0542], ["Si", 0.8339, 0.4995, 0.0551], ["Si", 0.0001, 0.834, 0.0549], ["Si", 0.9995, 0.3331, 0.0539], ["C", 0.1667, 0.5, 0.068], ["C", 0.3333, 0.8333, 0.068], ["C", 0.1667, 1.0, 0.068], ["C", 0.3333, 0.3333, 0.068], ["C", 0.5, 0.6667, 0.068], ["C", 0.5, 0.1667, 0.068], ["C", 0.6667, 0.5, 0.068], ["C", 0.8333, 0.8333, 0.068], ["C", 0.6667, 1.0, 0.068], ["C", 0.8333, 0.3333, 0.068], ["C", 0.0, 0.6667, 0.068], ["C", 0.0, 0.1667, 0.068], ["Si", 0.1667, 0.5, 0.1089], ["Si", 0.3333, 0.8333, 0.1089], ["Si", 0.1667, 1.0, 0.1089], ["Si", 0.3333, 0.3333, 0.1089], ["Si", 0.5, 0.6667, 0.1089], ["Si", 0.5, 0.1667, 0.1089], ["Si", 0.6667, 0.5, 0.1089], ["Si", 0.8333, 0.8333, 0.1089], ["Si", 0.6667, 1.0, 0.1089], ["Si", 0.8333, 0.3333, 0.1089], ["Si", 0.0, 0.6667, 0.1089], ["Si", 0.0, 0.1667, 0.1089], ["C", 0.1667, 0.6667, 0.1226], ["C", 0.3333, 0.0, 0.1226], ["C", 0.1667, 0.1667, 0.1226], ["C", 0.3333, 0.5, 0.1226], ["C", 0.5, 0.8333, 0.1226], ["C", 0.5, 0.3333, 0.1226], ["C", 0.6667, 0.6667, 0.1226], ["C", 0.8333, 0.0, 0.1226], ["C", 0.6667, 0.1667, 0.1226], ["C", 0.8333, 0.5, 0.1226], ["C", 0.0, 0.8333, 0.1226], ["C", 0.0, 0.3333, 0.1226], ["Si", 0.1667, 0.6667, 0.1634], ["Si", 0.3333, 0.0, 0.1634], ["Si", 0.1667, 0.1667, 0.1634], ["Si", 0.3333, 0.5, 0.1634], ["Si", 0.5, 0.8333, 0.1634], ["Si", 0.5, 0.3333, 0.1634], ["Si", 0.6667, 0.6667, 0.1634], ["Si", 0.8333, 0.0, 0.1634], ["Si", 0.6667, 0.1667, 0.1634], ["Si", 0.8333, 0.5, 0.1634], ["Si", 0.0, 0.8333, 0.1634], ["Si", 0.0, 0.3333, 0.1634], ["C", 1.0, 0.5, 0.1769], ["C", 0.1667, 0.8333, 0.1769], ["C", 0.0, 0.0, 0.1769], ["C", 0.1667, 0.3333, 0.1769], ["C", 0.3333, 0.6667, 0.1769], ["C", 0.3333, 0.1667, 0.1769], ["C", 0.5, 0.5, 0.1769], ["C", 0.6667, 0.8333, 0.1769], ["C", 0.5, 1.0, 0.1769], ["C", 0.6667, 0.3333, 0.1769], ["C", 0.8333, 0.6667, 0.1769], ["C", 0.8333, 0.1667, 0.1769], ["Si", 1.0, 0.5, 0.2179], ["Si", 0.1667, 0.8333, 0.2179], ["Si", 0.0, 0.0, 0.2179], ["Si", 0.1667, 0.3333, 0.2179], ["Si", 0.3333, 0.6667, 0.2179], ["Si", 0.3333, 0.1667, 0.2179], ["Si", 0.5, 0.5, 0.2179], ["Si", 0.6667, 0.8333, 0.2179], ["Si", 0.5, 1.0, 0.2179], ["Si", 0.6667, 0.3333, 0.2179], ["Si", 0.8333, 0.6667, 0.2179], ["Si", 0.8333, 0.1667, 0.2179], ["C", 0.1667, 0.6667, 0.2315], ["C", 0.3333, 0.0, 0.2315], ["C", 0.1667, 0.1667, 0.2315], ["C", 0.3333, 0.5, 0.2315], ["C", 0.5, 0.8333, 0.2315], ["C", 0.5, 0.3333, 0.2315], ["C", 0.6667, 0.6667, 0.2315], ["C", 0.8333, 0.0, 0.2315], ["C", 0.6667, 0.1667, 0.2315], ["C", 0.8333, 0.5, 0.2315], ["C", 0.0, 0.8333, 0.2315], ["C", 0.0, 0.3333, 0.2315], ["H", 0.1667, 0.6667, 0.2546], ["H", 0.3333, 0.0, 0.2546], ["H", 0.1667, 0.1667, 0.2546], ["H", 0.3333, 0.5, 0.2546], ["H", 0.5, 0.8333, 0.2546], ["H", 0.5, 0.3333, 0.2546], ["H", 0.6667, 0.6667, 0.2546], ["H", 0.8333, 0.0, 0.2546], ["H", 0.6667, 0.1667, 0.2546], ["H", 0.8333, 0.5, 0.2546], ["H", 0.0, 0.8333, 0.2546], ["H", 0.0, 0.3333, 0.2546], ["O", 0.0664, 0.0228, 0.911], ["O", 0.1707, 0.1704, 0.6825], ["O", 0.7356, 0.7343, 0.6825], ["In", 0.7084, 0.335, 0.8784], ["In", 0.8049, 0.1031, 0.8688], ["In", 0.2518, 0.6743, 0.8187], ["O", 0.7391, 0.9434, 0.7424], ["O", 0.2013, 0.7734, 0.7863], ["In", 0.8392, 0.4006, 0.71], ["N", 0.1692, 0.8246, 0.6332], ["N", 0.6665, 0.9278, 0.8946], ["O", 0.416, 0.8379, 0.848], ["In", 0.4053, 0.6651, 0.7014], ["In", 0.8442, 0.7832, 0.8137], ["N", 0.0915, 0.5834, 0.8525], ["O", 0.3318, 0.6608, 0.9637], ["O", 0.1916, 0.4512, 0.747], ["In", 0.6396, 0.1733, 0.8004], ["Ti", 0.0821, 0.4465, 0.8774], ["N", 0.3199, 0.1654, 0.9626], ["O", 0.4274, 0.757, 0.7422], ["O", 0.0639, 0.0889, 0.7369], ["O", 0.032, 0.7101, 0.9127], ["N", 0.5133, 0.5055, 0.9622], ["In", 0.3255, 0.3599, 0.6551], ["O", 0.9067, 0.2489, 0.729], ["O", 0.4595, 0.6186, 0.8919], ["In", 0.9767, 0.3371, 0.939], ["In", 0.4876, 0.3685, 0.8186], ["In", 0.6984, 0.5239, 0.6523], ["O", 0.5075, 0.5033, 0.6282], ["O", 0.977, 0.993, 0.628], ["N", 0.2449, 0.7219, 0.6928], ["Ti", 0.1735, 0.166, 0.9427], ["N", 0.1538, 0.3197, 0.9605], ["O", 0.8248, 0.1587, 0.9632], ["In", 0.1341, 0.9864, 0.6529], ["In", 0.845, 0.2716, 0.652], ["In", 0.1923, 0.7043, 0.9382], ["N", 0.3466, 0.4531, 0.6969], ["O", 0.6744, 0.3518, 0.9659], ["O", 0.0082, 0.0059, 0.9651], ["In", 0.037, 0.7253, 0.8694], ["Ti", 0.3364, 0.4942, 0.7739], ["In", 0.242, 0.9887, 0.7864], ["N", 0.4324, 0.1441, 0.8098], ["O", 0.5518, 0.9764, 0.782], ["O", 0.3304, 0.1732, 0.6296], ["O", 0.8349, 0.6561, 0.9678], ["O", 0.1715, 0.5122, 0.914], ["N", 0.6853, 0.3305, 0.6309], ["O", 0.2988, 0.3067, 0.9124], ["O", 0.9829, 0.5575, 0.7435], ["Ti", 0.1147, 0.282, 0.8168], ["Ti", 0.219, 0.0646, 0.7132], ["O", 0.6735, 0.1704, 0.8461], ["O", 0.5976, 0.3708, 0.9156], ["In", 0.6637, 0.6491, 0.879], ["O", 0.9877, 0.4728, 0.6268], ["O", 0.4604, 0.1388, 0.8906], ["O", 0.6913, 0.4768, 0.7251], ["O", 0.5262, 0.3775, 0.678], ["Ti", 0.4205, 0.2954, 0.886], ["Ti", 0.6721, 0.5167, 0.9453], ["O", 0.7086, 0.5626, 0.8038], ["In", 0.5149, 0.1873, 0.6601], ["Ti", 0.486, 0.4105, 0.7182], ["Ti", 0.5751, 0.8346, 0.771], ["In", 0.3681, 0.8558, 0.6569], ["O", 0.9567, 0.0913, 0.8424], ["O", 0.1473, 0.3553, 0.8555], ["O", 0.8853, 0.5844, 0.6825], ["O", 0.1475, 0.8341, 0.9648], ["O", 0.1734, 0.9204, 0.8498], ["O", 0.2982, 0.211, 0.8569], ["In", 0.0877, 0.0441, 0.8668], ["Ti", 0.925, 0.0086, 0.764], ["O", 0.8688, 0.7759, 0.8582], ["Ti", 0.8742, 0.7296, 0.7063], ["O", 0.3326, 0.673, 0.6303], ["O", 0.5147, 0.0162, 0.6291], ["O", 0.8431, 0.6832, 0.6269], ["In", 0.3492, 0.5053, 0.9361], ["O", 0.0126, 0.4061, 0.6813], ["N", 0.6846, 0.2092, 0.6877], ["O", 0.0381, 0.8835, 0.6946], ["O", 0.6825, 0.8262, 0.9651], ["O", 0.7856, 0.3519, 0.7795], ["O", 0.569, 0.8632, 0.6809], ["O", 0.1259, 0.4505, 0.8028], ["O", 0.3621, 0.823, 0.9089], ["In", 0.4938, 0.1662, 0.9408], ["O", 0.8431, 0.073, 0.6695], ["O", 0.1578, 0.3301, 0.6283], ["N", 0.587, 0.4353, 0.8609], ["O", 0.3249, 0.0359, 0.6824], ["O", 0.7539, 0.6721, 0.9182], ["In", 0.7939, 0.5511, 0.7647], ["O", 0.6619, 0.8345, 0.626], ["In", 0.7164, 0.0605, 0.71], ["In", 0.0804, 0.6185, 0.6607], ["In", 0.6513, 0.962, 0.9396], ["Ti", 0.7337, 0.883, 0.6612], ["O", 0.7404, 0.8669, 0.7922], ["In", 0.9609, 0.8263, 0.9376], ["Ti", 0.469, 0.7973, 0.8842], ["O", 0.0087, 0.5118, 0.964], ["O", 0.0257, 0.9456, 0.7916], ["O", 0.4862, 0.5154, 0.752], ["O", 0.8673, 0.7602, 0.7446], ["O", 0.9673, 0.1746, 0.7862], ["O", 0.4246, 0.6656, 0.7961], ["In", 0.9836, 0.3738, 0.7667], ["In", 0.1123, 0.3086, 0.7078], ["N", 0.5002, 0.9978, 0.9609], ["In", 0.2083, 0.7394, 0.7389], ["In", 0.4035, 0.0308, 0.8501], ["O", 0.3728, 0.2299, 0.7297], ["N", 0.8835, 0.307, 0.894], ["O", 0.2303, 0.9481, 0.7419], ["N", 0.2937, 0.3363, 0.8002]]}, "definitions": "The barrier for holes is the channel's valence edge less the insulator's, and that for electrons is the insulator's conduction edge less the channel's. By our own rule, the glass's valence edge passes over one filled level for every 20 anions, which in oxides usually puts it 0.2 to 0.7 eV under the highest, and with nitrogen can put it further. Its conduction edge passes over up to as many empty levels that are spread over fewer than ten atoms.", "run_times": ["r²SCAN and HSE06 on the channel's crystal (8 atoms): 8 s on 16 vCPUs (Intel Xeon).", "melt, quench and vibrations of the glass with PET-MAD, 6 runs (115 atoms): 1,925 to 2,757 s each on 4 vCPUs (AMD EPYC).", "r²SCAN relaxation of the glass in the DFT code, 6 runs (115 atoms): 213 to 1,446 s each on 16 vCPUs (AMD EPYC, Intel Xeon).", "levels of the glass in the DFT code, once with HSE06 and twice with dielectric-dependent PBE0, 6 runs (115 atoms): 606 to 698 s each on 16 vCPUs (Intel Xeon).", "melt and quench of the insulator on the channel with PET-MAD, 10 runs (289 atoms): 1,026 to 1,670 s each on 16 vCPUs (AMD EPYC).", "r²SCAN relaxation of the stack in the DFT code, 10 runs (385 atoms): 183 to 793 s each on 16 vCPUs (AMD EPYC, Intel Xeon)."]}